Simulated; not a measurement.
{"formula": "La2MnO5", "space_group": "P2_1/c", "property": "refractive index and optical absorption", "method": {"name": "r²SCAN+U by independent particles, moved to HSE06's gap, without excitons, local fields, phonons or spin–orbit coupling", "program": "dft", "known_error": "We have no test on magnets, and in our tests on 54 other crystals with direct gaps over 1.2 eV, it missed the refractive index measured below the gap by 3% on average."}, "notes": ["In a magnet one shift for all transitions is crude, and those within an ion's own shell, which colour many such crystals, are missing. r²SCAN+U misplaces the f levels of La, so the transitions from or to them are unreliable.", "The onsets share the error of HSE06's gap. In our tests on 44 magnetic insulators of 3d metals, HSE06 missed the measured gap, mostly an edge of absorption, by 0.7 eV on average, and was usually too wide.", "The remaining notes are on the crystal's structure and ground state.", "In our tests on oxides, the gap in r²SCAN with a U missed measured ones by 0.5 eV on average, and was about as often too wide as too narrow.", "r²SCAN+U can choose the wrong magnetic order, or give one to a crystal that really has none."], "caution": "The crystal's structure or ground state is in some doubt; see the notes after the results.", "structure": {"cell": {"a": 9.568, "b": 5.641, "c": 7.595, "beta": 101.07}, "sites": [["La", "4e", 0.0773, 0.2348, 0.3908], ["La", "4e", 0.3316, 0.7533, 0.9589], ["Mn", "4e", 0.3616, 0.2484, 0.2147], ["O", "4e", 0.067, 0.6957, 0.892], ["O", "4e", 0.2145, 0.0329, 0.1502], ["O", "4e", 0.2328, 0.0092, 0.7098], ["O", "4e", 0.3635, 0.1832, 0.4653], ["O", "4e", 0.4868, 0.5253, 0.7111]], "relaxed_in": "r²SCAN+U (U = 1.7 eV on Mn)", "starting_structure": "a guess, made by putting other elements into another crystal's structure, and relaxing or resizing it with learned potentials"}, "values": {"refractive_index_at_long_wavelengths": 2.33, "electronic_permittivity": 5.44, "refractive_index_at_589_nm": 2.45, "refractive_index_at_589_nm_by_polarisation": {"at 4° from a": 2.41, "along b": 2.46, "nearly perpendicular to the ab plane": 2.48}, "birefringence_at_long_wavelengths": 0.047, "birefringence_at_589_nm": 0.072, "abbe_number": 13, "onset_of_direct_absorption_at_1_per_μm_eV": 2.86, "onset_above_band_gap_eV": 0.06, "onset_of_direct_absorption_at_10_per_μm_eV": 3.38, "direct_absorption_at_589_nm_per_μm": 0, "efficiency_of_an_ideal_solar_cell_0.5_μm_thick_by_direct_absorption_percent": 6.1}, "ground_state": {"method": "r²SCAN+U", "program": "dft", "energy_above_hull_meV_per_atom": 0, "magnetic_order": "antiferromagnetic"}, "notes_on_the_results": {"notes": ["Every transition is moved up by 1.05 eV, which makes the least direct gap 2.80 eV, as in HSE06. That is also its band gap.", "The transition across r²SCAN+U's least direct gap, at Γ, is weak: its Kane energy 2|p|²/m is 0.22 eV, as a mean over polarisations. No transition at that point up to 3.0 eV higher has a mean Kane energy of 1 eV.", "Some polarisation reaches 1 per μm at 2.81 eV, and at 2.96 eV all of them do, a spread of 0.15 eV. The first polarisation lies at 35° from c and the last along b, 90° apart.", "Up to 10 eV, the mean ε₂, smoothed by 0.1 eV, has peaks of 4.1 at 4.2 eV, 4.3 at 4.9 eV and 6.1 at 7.0 eV.", "Sunlight (AM1.5G) offers 3.1 mA/cm² above the band gap of 2.80 eV, of which a film 500 nm thick on a mirror, with no reflection at its front, absorbs 2.6. With only the radiative loss of a perfect absorber with that gap, a film's efficiency would be 6.1%.", "The remaining notes are on the crystal's structure and ground state.", "In rougher runs, whose k-points may differ, another magnetic order lies only 0.4 meV per Mn below the one that is given, and has a gap in r²SCAN+U that is about 0.5 eV narrower."]}, "run_times": {"this_property": ["HSE06 single point with band energies (32 atoms, 18 k-points, bands at 6 k-points, spin-polarised): 69 s on 16 vCPUs (AMD EPYC).", "r²SCAN+U single point with independent-particle optics (32 atoms, 96 k-points, 48-point k-mesh for the optics, 340 bands, k·p interpolation between the k-points, spin-polarised): 3.3 min on 16 vCPUs (AMD EPYC).", "r²SCAN+U single point with independent-particle optics (32 atoms, 96 k-points, 1 k-point for the optics, 161 empty bands, spin-polarised): 3.5 min on 16 vCPUs (AMD EPYC).", "Together these used 2.1 vCPU-hours."]}}